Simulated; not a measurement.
{"formula": "K6GeBr8", "space_group": "R-3", "property": "spin–orbit splittings at the band edges", "method": {"name": "r²SCAN with spin–orbit coupling", "program": "dft", "known_error": "In our tests on 11 semiconductors with no atom heavier than tellurium, r²SCAN's split-off energies were typically 5% under the measured ones (in Carrier and Wei, arXiv:cond-mat/0403409), while its gaps are usually too narrow, and its spin splittings have had only one test against measurement (Sakano et al., arXiv:1205.3005)."}, "notes": ["The bands, and so the gap, were made self-consistent with spin–orbit coupling, with no atom moved.", "The crystal has an inversion, which with time reversal keeps every level twofold, so no band's spins are split.", "Coordinates of k are in the reciprocal axes of the conventional cell.", "The remaining notes are on the crystal's structure and ground state.", "The gap of a halide in r²SCAN+rVV10 is typically 25 to 35% too narrow, by our tests."], "structure": {"cell": {"a": 9.532, "c": 19.017}, "sites": [["K", "18f", 0.0166, 0.4018, 0.9211], ["Ge", "3a", 0, 0, 0], ["Br", "6c", 0, 0, 0.3418], ["Br", "18f", 0.0091, 0.2478, 0.0856]], "relaxed_in": "r²SCAN+rVV10", "starting_structure": "a calculated one from the Alexandria database"}, "values": {"r²SCAN_gap_without_the_coupling_eV": 3.97, "r²SCAN_gap_with_the_coupling_eV": 3.92, "valence_top_at": "zone-boundary point k = (0, 0, 1.5)", "conduction_bottom_at": "zone-boundary point k = (0.5, 0, 0.5)", "valence_spin_splitting_meV": 0, "valence_spin_splitting_coefficient_α_eV_Å": 0, "conduction_spin_splitting_meV": 0, "conduction_spin_splitting_coefficient_α_eV_Å": 0}, "ground_state": {"method": "r²SCAN+rVV10", "program": "dft", "energy_above_hull_meV_per_atom": 38, "magnetic_order": "none"}, "notes_on_the_results": {"notes": ["Without the coupling, neither edge is a threefold level that lies clear of the other bands, so no split-off energy is given."]}, "run_times": {"this_property": ["r²SCAN single point, 2 runs (15 atoms): 12 s (3×3×3 k-mesh) and 22 s (80 k-points) on 4 vCPUs (Intel Xeon).", "r²SCAN single point with band energies, 2 runs (15 atoms, 3×3×3 k-mesh): 9 s (bands at 33 k-points) and 12 s (bands at 44 k-points) on 16 vCPUs (Intel Xeon).", "r²SCAN+SOC single point with band energies (15 atoms, 3×3×3 k-mesh, with a search for the band edges over many further k-points): 24 s on 16 vCPUs (Intel Xeon).", "Together these used 14 vCPU-minutes."]}}